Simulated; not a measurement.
{"series": "Rh in the voids of amorphous conductors", "what_changes": "the host", "about": "These values are gathered from the members' own records, and the series may have further members that aren't given here. A pair of members is compared in the methods that have both. The methods disagree on it if two put it in opposite orders, each by more than any stated margin, and it's otherwise too close to tell if one is within that margin. Signs are counted likewise. A percentage is null where the mean size is within the margin. Agreement between methods doesn't show that they're right.", "quantities": [{"quantity": "the mean solution energy of an extra atom that was put into a void, against its element, in eV", "methods_and_checks": [{"for": ["amorphous Al₆₀Ti₄₀", "amorphous Co₅₀Ta₅₀", "amorphous Co₅₀Ti₅₀", "amorphous Co₅₀Zr₅₀", "amorphous Co₅₅W₄₅", "amorphous Cu₅₀Ta₅₀", "amorphous Cu₅₀Zr₅₀", "amorphous Ir₄₅Ta₅₅", "amorphous Ni₅₀Ta₅₀", "amorphous Ni₅₀Zr₅₀", "amorphous Ni₅₅W₄₅", "amorphous Ni₆₀Nb₄₀", "amorphous Ru₅₀Ta₅₀", "amorphous Ru₅₀Ti₅₀", "amorphous Ru₅₀Zr₅₀", "amorphous Ru₇₀Ta₃₀", "amorphous Ti₆₀Ni₄₀"], "about": "Plane-wave PAW DFT, on paths that a learned potential proposed, in cells of 100 to 120 atoms that learned potentials quenched. The other methods are single points on them, and PBEsol's and RPBE's are scaled to their own volumes. This missed its check. In 16 scored cases in glasses of metals alone, the main method's mean barrier was on average 48% from the measured activation energy of diffusion (Hahn et al., 1987; Dörner and Mehrer, 1991; Sharma et al., 1994; Faupel et al., 2003; Rigoni et al., 2024), and too low in all, where our mark was 20%. So these single hops' barriers and rates shouldn't be taken for those of long-range diffusion. Changes between guests in one glass were off by a mean of 0.18 eV, or 65% of their measured size, and 8 of the 8 over 0.3 eV had the right sign. Ag's mean barrier in CuZr was 32% over a doubtful measurement that we had set aside beforehand. No solution energy was checked. Sites differ, so in nitrides and carbides a case's mean solution energy has a standard error of about 0.24 eV (34% of its typical size), and its mean barrier one of 0.23 eV (18%). In other hosts those are 0.16 eV (26%) and 0.18 eV (16%)."}, {"for": ["amorphous Co₂₀Fe₆₀B₂₀", "amorphous Co₆₉W₁₄P₁₇", "amorphous Ni₈₀P₂₀", "amorphous Pd₈₀Si₂₀", "amorphous Ru₇₂B₂₈", "amorphous Ru₈₀P₂₀"], "about": "Plane-wave PAW DFT, on paths that a learned potential proposed, in cells of 100 to 120 atoms that learned potentials quenched. The other methods are single points on them, and PBEsol's and RPBE's are scaled to their own volumes. This missed its check. In 16 scored cases in Pd–Cu–Si and Fe–Ni–B glasses, the main method's mean barrier was on average 58% from the measured activation energy of diffusion (as tabulated by Faupel et al., Rev. Mod. Phys., 2003), and too low in all, where our mark was 25%. So these single hops' barriers and rates shouldn't be taken for those of long-range diffusion. Changes between guests in one glass were off by a mean of 0.84 eV, or 95% of their measured size, and 29 of the 45 over 0.3 eV had the right sign. No solution energy was checked. Sites differ, so in nitrides and carbides a case's mean solution energy has a standard error of about 0.24 eV (34% of its typical size), and its mean barrier one of 0.23 eV (18%). In other hosts those are 0.16 eV (26%) and 0.18 eV (16%)."}, {"for": ["amorphous Hf₄₁Si₁₁N₄₈", "amorphous MoN", "amorphous Mo₂C", "amorphous Mo₃₆Si₁₈N₄₆", "amorphous NbN", "amorphous Ru₃₇Ta₃₇N₂₆", "amorphous Ru₄₆W₂₈N₂₆", "amorphous TaB₂", "amorphous TaC", "amorphous TaN", "amorphous Ta₂N", "amorphous Ta₃₆Si₁₄N₅₀", "amorphous Ta₃₉Al₁₄N₄₇", "amorphous Ta₄N", "amorphous Ta₄N₅", "amorphous Ta₄₀W₃₅Si₂₅", "amorphous Ta₅₀C₂₅N₂₅", "amorphous Ta₅₀N₃₂O₁₈", "amorphous Ta₅₀Si₂₀N₃₀", "amorphous Ta₇₅Si₂₅", "amorphous TiB₂", "amorphous TiN", "amorphous TiSi", "amorphous Ti₃₅Al₁₅N₅₀", "amorphous Ti₃₅Si₂₂N₄₃", "amorphous Ti₃₇Al₂₇C₃₆", "amorphous Ti₃₈B₂₅N₃₇", "amorphous Ti₄₂C₁₇N₄₁", "amorphous Ti₄₂Si₈N₅₀", "amorphous Ti₄₇N₃₃O₂₀", "amorphous VN", "amorphous WN", "amorphous WSi₂", "amorphous W₂C", "amorphous W₂N", "amorphous W₃₆Si₁₄N₅₀", "amorphous W₃₉Si₂₃N₃₈", "amorphous W₄N", "amorphous W₅₀Si₂₀N₃₀", "amorphous W₆₄B₂₀N₁₆", "amorphous ZrB₂", "amorphous Zr₄₁Si₁₁N₄₈"], "about": "Plane-wave PAW DFT, on paths that a learned potential proposed, in cells of 100 to 120 atoms that learned potentials quenched. The other methods are single points on them, and PBEsol's and RPBE's are scaled to their own volumes. This missed its check. It rests on three loose measurements of Cu's activation energy, with a mark of 25% on average. The last probably includes the energy of solution, and our mean top over the element is 58% under it. We found no value that we could use for amorphous Ta–N, Ta–Si–N, Ti–Si–N, W–N or a carbide. In 32 scored cases in metallic glasses the same barrier was on average 53% off, and too low in all. So these single hops' barriers and rates shouldn't be taken for those of long-range diffusion. No solution energy was checked. Sites differ, so in nitrides and carbides a case's mean solution energy has a standard error of about 0.24 eV (34% of its typical size), and its mean barrier one of 0.23 eV (18%). In other hosts those are 0.16 eV (26%) and 0.18 eV (16%)."}], "members": [{"member": "amorphous Al₆₀Ti₄₀"}, {"member": "amorphous Co₂₀Fe₆₀B₂₀"}, {"member": "amorphous Co₅₀Ta₅₀"}, {"member": "amorphous Co₅₀Ti₅₀"}, {"member": "amorphous Co₅₀Zr₅₀"}, {"member": "amorphous Co₅₅W₄₅"}, {"member": "amorphous Co₆₉W₁₄P₁₇"}, {"member": "amorphous Cu₅₀Ta₅₀", "note": "In 5 of 6 places it took a host atom's site.", "r²SCAN": -0.45, "PBEsol": -0.37, "RPBE": -0.38}, {"member": "amorphous Cu₅₀Zr₅₀", "note": "In 1 of 6 places it took a host atom's site. Its record has doubts on 2 of 6 places.", "PBEsol": -1.04, "RPBE": -1.09}, {"member": "amorphous Hf₄₁Si₁₁N₄₈", "note": "In 2 of 6 places it took a host atom's site.", "RPBE": -0.62}, {"member": "amorphous Ir₄₅Ta₅₅", "note": "In 2 of 6 places it took a host atom's site.", "r²SCAN": -0.58, "PBEsol": -0.69, "RPBE": -0.59}, {"member": "amorphous MoN", "note": "In 1 of 6 places it took a host atom's site. Its record has doubts on 2 of 6 places.", "RPBE": 0.69}, {"member": "amorphous Mo₂C", "note": "In 3 of 6 places it took a host atom's site. Its record has doubts on 1 of 6 places.", "r²SCAN": 0.73, "PBEsol": 0.68, "RPBE": 0.73}, {"member": "amorphous Mo₃₆Si₁₈N₄₆"}, {"member": "amorphous NbN", "note": "In 2 of 6 places it took a host atom's site. Its record has doubts on 1 of 6 places.", "PBEsol": 0.09, "RPBE": 0.33}, {"member": "amorphous Ni₅₀Ta₅₀", "note": "In 5 of 6 places it took a host atom's site. Its record has doubts on 1 of 6 places.", "r²SCAN": -0.55}, {"member": "amorphous Ni₅₀Zr₅₀", "note": "In 3 of 6 places it took a host atom's site.", "PBEsol": -0.99, "RPBE": -1.03}, {"member": "amorphous Ni₅₅W₄₅", "note": "In 5 of 6 places it took a host atom's site. Its record has doubts on 1 of 6 places.", "r²SCAN": -0.27, "PBEsol": -0.27, "RPBE": -0.22}, {"member": "amorphous Ni₆₀Nb₄₀", "note": "In 4 of 6 places it took a host atom's site. Its record has doubts on 1 of 6 places.", "PBEsol": -0.17}, {"member": "amorphous Ni₈₀P₂₀"}, {"member": "amorphous Pd₈₀Si₂₀", "note": "In 2 of 6 places it took a host atom's site.", "r²SCAN": 0.63, "PBEsol": 0.63}, {"member": "amorphous Ru₃₇Ta₃₇N₂₆", "note": "In 1 of 6 places it took a host atom's site. Its record has doubts on 2 of 6 places.", "r²SCAN": 0.63, "PBEsol": 0.52, "RPBE": 0.6}, {"member": "amorphous Ru₄₆W₂₈N₂₆", "note": "Its record has doubts on 1 of 6 places.", "PBEsol": 0.39, "RPBE": 0.57}, {"member": "amorphous Ru₅₀Ta₅₀", "note": "In 2 of 6 places it took a host atom's site. Its record has doubts on 1 of 6 places.", "r²SCAN": -0.32, "RPBE": -0.31}, {"member": "amorphous Ru₅₀Ti₅₀", "note": "In 1 of 6 places it took a host atom's site."}, {"member": "amorphous Ru₅₀Zr₅₀", "note": "In 2 of 6 places it took a host atom's site.", "r²SCAN": -0.73, "PBEsol": -0.75, "RPBE": -0.72}, {"member": "amorphous Ru₇₀Ta₃₀", "note": "In 3 of 6 places it took a host atom's site. Its record has doubts on 2 of 6 places.", "r²SCAN": -0.24, "PBEsol": -0.33, "RPBE": -0.26}, {"member": "amorphous Ru₇₂B₂₈", "note": "In 1 of 6 places it took a host atom's site. Its record has doubts on 1 of 6 places.", "r²SCAN": 0.82, "PBEsol": 0.78, "RPBE": 0.78}, {"member": "amorphous Ru₈₀P₂₀", "note": "In 2 of 6 places it took a host atom's site. Its record has doubts on 3 of 6 places.", "r²SCAN": 0.38, "PBEsol": 0.26, "RPBE": 0.32}, {"member": "amorphous TaB₂", "note": "In 2 of 6 places it took a host atom's site. Its record has doubts on 1 of 6 places.", "r²SCAN": -0.3, "PBEsol": -0.57, "RPBE": -0.32}, {"member": "amorphous TaC", "note": "Its record has doubts on 4 of 6 places.", "r²SCAN": -1.13, "PBEsol": -1.52, "RPBE": -1.06}, {"member": "amorphous TaN", "note": "Its record has doubts on 1 of 6 places.", "r²SCAN": 0.09, "PBEsol": -0.03}, {"member": "amorphous Ta₂N", "note": "In 1 of 6 places it took a host atom's site. Its record has doubts on 2 of 6 places.", "PBEsol": -0.89, "RPBE": -0.71}, {"member": "amorphous Ta₃₆Si₁₄N₅₀"}, {"member": "amorphous Ta₃₉Al₁₄N₄₇", "note": "In 1 of 6 places it took a host atom's site. Its record has doubts on 2 of 6 places.", "r²SCAN": 0.22, "PBEsol": 0.25, "RPBE": 0.29}, {"member": "amorphous Ta₄N", "note": "In 1 of 6 places it took a host atom's site.", "r²SCAN": -1.47, "PBEsol": -1.38, "RPBE": -1.34}, {"member": "amorphous Ta₄N₅", "note": "Its record has doubts on 2 of 6 places.", "r²SCAN": 0.31, "PBEsol": 0.17, "RPBE": 0.44}, {"member": "amorphous Ta₄₀W₃₅Si₂₅", "note": "Its record has doubts on 3 of 6 places.", "r²SCAN": -0.5, "PBEsol": -0.48, "RPBE": -0.43}, {"member": "amorphous Ta₅₀C₂₅N₂₅", "note": "Its record has doubts on 2 of 6 places.", "PBEsol": -0.29, "RPBE": -0.02}, {"member": "amorphous Ta₅₀N₃₂O₁₈", "note": "In 2 of 6 places it took a host atom's site. Its record has doubts on 2 of 6 places.", "r²SCAN": -0.09, "RPBE": 0.13}, {"member": "amorphous Ta₅₀Si₂₀N₃₀", "note": "In 3 of 6 places it took a host atom's site. Its record has doubts on 1 of 6 places.", "r²SCAN": -0.78, "RPBE": -0.68}, {"member": "amorphous Ta₇₅Si₂₅", "r²SCAN": -0.12, "PBEsol": -0.13, "RPBE": -0.13}, {"member": "amorphous TiB₂", "note": "In 2 of 6 places it took a host atom's site. Its record has doubts on 3 of 6 places.", "PBEsol": -1.36}, {"member": "amorphous TiN", "PBEsol": 0.37}, {"member": "amorphous TiSi", "note": "In 1 of 6 places it took a host atom's site.", "r²SCAN": -1.45, "PBEsol": -1.34, "RPBE": -1.34}, {"member": "amorphous Ti₃₅Al₁₅N₅₀", "r²SCAN": 0.86, "PBEsol": 0.69, "RPBE": 0.89}, {"member": "amorphous Ti₃₅Si₂₂N₄₃"}, {"member": "amorphous Ti₃₇Al₂₇C₃₆"}, {"member": "amorphous Ti₃₈B₂₅N₃₇", "note": "In 1 of 6 places it took a host atom's site.", "r²SCAN": -0.17, "PBEsol": -0.42, "RPBE": -0.07}, {"member": "amorphous Ti₄₂C₁₇N₄₁", "r²SCAN": 0.24, "PBEsol": -0.01}, {"member": "amorphous Ti₄₂Si₈N₅₀", "PBEsol": 0.17, "RPBE": 0.48}, {"member": "amorphous Ti₄₇N₃₃O₂₀", "note": "In 1 of 6 places it took a host atom's site. Its record has doubts on 2 of 6 places.", "PBEsol": 0.91, "RPBE": 1.27}, {"member": "amorphous Ti₆₀Ni₄₀"}, {"member": "amorphous VN"}, {"member": "amorphous WN", "note": "In 1 of 6 places it took a host atom's site. Its record has doubts on 3 of 6 places.", "r²SCAN": 0.39, "PBEsol": 0.19, "RPBE": 0.64}, {"member": "amorphous WSi₂", "note": "In 2 of 6 places it took a host atom's site. Its record has doubts on 2 of 6 places.", "r²SCAN": -1.91, "PBEsol": -1.99, "RPBE": -1.8}, {"member": "amorphous W₂C", "note": "In 1 of 6 places it took a host atom's site. Its record has doubts on 3 of 6 places.", "r²SCAN": 0.32, "PBEsol": 0.17, "RPBE": 0.3}, {"member": "amorphous W₂N", "note": "In 1 of 6 places it took a host atom's site. Its record has doubts on 3 of 6 places.", "r²SCAN": -0.17, "PBEsol": -0.33, "RPBE": -0.03}, {"member": "amorphous W₃₆Si₁₄N₅₀", "note": "Its record has doubts on 2 of 6 places.", "r²SCAN": 0.44, "PBEsol": 0.33}, {"member": "amorphous W₃₉Si₂₃N₃₈", "note": "Its record has doubts on 3 of 6 places.", "r²SCAN": -0.12, "RPBE": 0.01}, {"member": "amorphous W₄N", "note": "In 2 of 6 places it took a host atom's site. Its record has doubts on 2 of 6 places.", "r²SCAN": 0.25, "PBEsol": 0.26, "RPBE": 0.31}, {"member": "amorphous W₅₀Si₂₀N₃₀", "note": "In 1 of 6 places it took a host atom's site.", "RPBE": -0.05}, {"member": "amorphous W₆₄B₂₀N₁₆", "note": "In 1 of 6 places it took a host atom's site.", "r²SCAN": -0.26, "PBEsol": -0.31, "RPBE": -0.2}, {"member": "amorphous ZrB₂", "note": "In 2 of 6 places it took a host atom's site. Its record has doubts on 1 of 6 places.", "r²SCAN": -0.86, "PBEsol": -0.92, "RPBE": -0.81}, {"member": "amorphous Zr₄₁Si₁₁N₄₈", "note": "In 1 of 6 places it took a host atom's site.", "r²SCAN": -0.37, "PBEsol": -0.42, "RPBE": -0.2}]}, {"quantity": "the mean barrier of the lowest single hop that was found from where it came to rest, in eV", "methods_and_checks": [{"for": ["amorphous Al₆₀Ti₄₀", "amorphous Co₅₀Ta₅₀", "amorphous Co₅₀Ti₅₀", "amorphous Co₅₀Zr₅₀", "amorphous Co₅₅W₄₅", "amorphous Cu₅₀Ta₅₀", "amorphous Cu₅₀Zr₅₀", "amorphous Ir₄₅Ta₅₅", "amorphous Ni₅₀Ta₅₀", "amorphous Ni₅₀Zr₅₀", "amorphous Ni₅₅W₄₅", "amorphous Ni₆₀Nb₄₀", "amorphous Ru₅₀Ta₅₀", "amorphous Ru₅₀Ti₅₀", "amorphous Ru₅₀Zr₅₀", "amorphous Ru₇₀Ta₃₀", "amorphous Ti₆₀Ni₄₀"], "about": "Plane-wave PAW DFT, on paths that a learned potential proposed, in cells of 100 to 120 atoms that learned potentials quenched. The other methods are single points on them, and PBEsol's and RPBE's are scaled to their own volumes. This missed its check. In 16 scored cases in glasses of metals alone, the main method's mean barrier was on average 48% from the measured activation energy of diffusion (Hahn et al., 1987; Dörner and Mehrer, 1991; Sharma et al., 1994; Faupel et al., 2003; Rigoni et al., 2024), and too low in all, where our mark was 20%. So these single hops' barriers and rates shouldn't be taken for those of long-range diffusion. Changes between guests in one glass were off by a mean of 0.18 eV, or 65% of their measured size, and 8 of the 8 over 0.3 eV had the right sign. Ag's mean barrier in CuZr was 32% over a doubtful measurement that we had set aside beforehand. No solution energy was checked. Sites differ, so in nitrides and carbides a case's mean solution energy has a standard error of about 0.24 eV (34% of its typical size), and its mean barrier one of 0.23 eV (18%). In other hosts those are 0.16 eV (26%) and 0.18 eV (16%)."}, {"for": ["amorphous Co₂₀Fe₆₀B₂₀", "amorphous Co₆₉W₁₄P₁₇", "amorphous Ni₈₀P₂₀", "amorphous Pd₈₀Si₂₀", "amorphous Ru₇₂B₂₈", "amorphous Ru₈₀P₂₀"], "about": "Plane-wave PAW DFT, on paths that a learned potential proposed, in cells of 100 to 120 atoms that learned potentials quenched. The other methods are single points on them, and PBEsol's and RPBE's are scaled to their own volumes. This missed its check. In 16 scored cases in Pd–Cu–Si and Fe–Ni–B glasses, the main method's mean barrier was on average 58% from the measured activation energy of diffusion (as tabulated by Faupel et al., Rev. Mod. Phys., 2003), and too low in all, where our mark was 25%. So these single hops' barriers and rates shouldn't be taken for those of long-range diffusion. Changes between guests in one glass were off by a mean of 0.84 eV, or 95% of their measured size, and 29 of the 45 over 0.3 eV had the right sign. No solution energy was checked. Sites differ, so in nitrides and carbides a case's mean solution energy has a standard error of about 0.24 eV (34% of its typical size), and its mean barrier one of 0.23 eV (18%). In other hosts those are 0.16 eV (26%) and 0.18 eV (16%)."}, {"for": ["amorphous Hf₄₁Si₁₁N₄₈", "amorphous MoN", "amorphous Mo₂C", "amorphous Mo₃₆Si₁₈N₄₆", "amorphous NbN", "amorphous Ru₃₇Ta₃₇N₂₆", "amorphous Ru₄₆W₂₈N₂₆", "amorphous TaB₂", "amorphous TaC", "amorphous TaN", "amorphous Ta₂N", "amorphous Ta₃₆Si₁₄N₅₀", "amorphous Ta₃₉Al₁₄N₄₇", "amorphous Ta₄N", "amorphous Ta₄N₅", "amorphous Ta₄₀W₃₅Si₂₅", "amorphous Ta₅₀C₂₅N₂₅", "amorphous Ta₅₀N₃₂O₁₈", "amorphous Ta₅₀Si₂₀N₃₀", "amorphous Ta₇₅Si₂₅", "amorphous TiB₂", "amorphous TiN", "amorphous TiSi", "amorphous Ti₃₅Al₁₅N₅₀", "amorphous Ti₃₅Si₂₂N₄₃", "amorphous Ti₃₇Al₂₇C₃₆", "amorphous Ti₃₈B₂₅N₃₇", "amorphous Ti₄₂C₁₇N₄₁", "amorphous Ti₄₂Si₈N₅₀", "amorphous Ti₄₇N₃₃O₂₀", "amorphous VN", "amorphous WN", "amorphous WSi₂", "amorphous W₂C", "amorphous W₂N", "amorphous W₃₆Si₁₄N₅₀", "amorphous W₃₉Si₂₃N₃₈", "amorphous W₄N", "amorphous W₅₀Si₂₀N₃₀", "amorphous W₆₄B₂₀N₁₆", "amorphous ZrB₂", "amorphous Zr₄₁Si₁₁N₄₈"], "about": "Plane-wave PAW DFT, on paths that a learned potential proposed, in cells of 100 to 120 atoms that learned potentials quenched. The other methods are single points on them, and PBEsol's and RPBE's are scaled to their own volumes. This missed its check. It rests on three loose measurements of Cu's activation energy, with a mark of 25% on average. The last probably includes the energy of solution, and our mean top over the element is 58% under it. We found no value that we could use for amorphous Ta–N, Ta–Si–N, Ti–Si–N, W–N or a carbide. In 32 scored cases in metallic glasses the same barrier was on average 53% off, and too low in all. So these single hops' barriers and rates shouldn't be taken for those of long-range diffusion. No solution energy was checked. Sites differ, so in nitrides and carbides a case's mean solution energy has a standard error of about 0.24 eV (34% of its typical size), and its mean barrier one of 0.23 eV (18%). In other hosts those are 0.16 eV (26%) and 0.18 eV (16%)."}], "members": [{"member": "amorphous Al₆₀Ti₄₀"}, {"member": "amorphous Co₂₀Fe₆₀B₂₀"}, {"member": "amorphous Co₅₀Ta₅₀"}, {"member": "amorphous Co₅₀Ti₅₀"}, {"member": "amorphous Co₅₀Zr₅₀"}, {"member": "amorphous Co₅₅W₄₅"}, {"member": "amorphous Co₆₉W₁₄P₁₇"}, {"member": "amorphous Cu₅₀Ta₅₀", "note": "In 5 of 6 places it took a host atom's site.", "r²SCAN": 1.24, "PBEsol": 1.24, "RPBE": 1.05}, {"member": "amorphous Cu₅₀Zr₅₀", "note": "In 1 of 6 places it took a host atom's site. Its record has doubts on 2 of 6 places.", "r²SCAN": 0.79, "RPBE": 0.71}, {"member": "amorphous Hf₄₁Si₁₁N₄₈", "note": "In 2 of 6 places it took a host atom's site.", "r²SCAN": 1.59, "PBEsol": 1.59}, {"member": "amorphous Ir₄₅Ta₅₅", "note": "In 2 of 6 places it took a host atom's site.", "r²SCAN": 1.34, "PBEsol": 1.38, "RPBE": 1.27}, {"member": "amorphous MoN", "note": "In 1 of 6 places it took a host atom's site. Its record has doubts on 2 of 6 places.", "r²SCAN": 1.13, "PBEsol": 1.18, "RPBE": 1.1}, {"member": "amorphous Mo₂C", "note": "In 3 of 6 places it took a host atom's site. Its record has doubts on 1 of 6 places.", "r²SCAN": 2.13, "PBEsol": 2.25, "RPBE": 2.06}, {"member": "amorphous Mo₃₆Si₁₈N₄₆"}, {"member": "amorphous NbN", "note": "In 2 of 6 places it took a host atom's site. Its record has doubts on 1 of 6 places.", "r²SCAN": 1.67, "PBEsol": 1.61}, {"member": "amorphous Ni₅₀Ta₅₀", "note": "In 5 of 6 places it took a host atom's site. Its record has doubts on 1 of 6 places.", "r²SCAN": 1.72, "PBEsol": 1.72, "RPBE": 1.53}, {"member": "amorphous Ni₅₀Zr₅₀", "note": "In 3 of 6 places it took a host atom's site.", "r²SCAN": 0.86, "PBEsol": 0.89, "RPBE": 0.79}, {"member": "amorphous Ni₅₅W₄₅", "note": "In 5 of 6 places it took a host atom's site. Its record has doubts on 1 of 6 places.", "r²SCAN": 1.82, "PBEsol": 1.85, "RPBE": 1.62}, {"member": "amorphous Ni₆₀Nb₄₀", "note": "In 4 of 6 places it took a host atom's site. Its record has doubts on 1 of 6 places.", "r²SCAN": 1.28, "PBEsol": 1.29, "RPBE": 1.16}, {"member": "amorphous Ni₈₀P₂₀"}, {"member": "amorphous Pd₈₀Si₂₀", "note": "In 2 of 6 places it took a host atom's site.", "r²SCAN": 0.95, "PBEsol": 0.97}, {"member": "amorphous Ru₃₇Ta₃₇N₂₆", "note": "In 1 of 6 places it took a host atom's site. Its record has doubts on 2 of 6 places.", "r²SCAN": 1.49, "PBEsol": 1.45, "RPBE": 1.4}, {"member": "amorphous Ru₄₆W₂₈N₂₆", "note": "Its record has doubts on 1 of 6 places.", "r²SCAN": 1.27, "PBEsol": 1.43, "RPBE": 1.24}, {"member": "amorphous Ru₅₀Ta₅₀", "note": "In 2 of 6 places it took a host atom's site. Its record has doubts on 1 of 6 places.", "r²SCAN": 1.23, "PBEsol": 1.24, "RPBE": 1.16}, {"member": "amorphous Ru₅₀Ti₅₀", "note": "In 1 of 6 places it took a host atom's site.", "r²SCAN": 1.1, "PBEsol": 1.15, "RPBE": 1.04}, {"member": "amorphous Ru₅₀Zr₅₀", "note": "In 2 of 6 places it took a host atom's site.", "r²SCAN": 0.91, "PBEsol": 0.95}, {"member": "amorphous Ru₇₀Ta₃₀", "note": "In 3 of 6 places it took a host atom's site. Its record has doubts on 2 of 6 places.", "r²SCAN": 1.76, "PBEsol": 1.86, "RPBE": 1.68}, {"member": "amorphous Ru₇₂B₂₈", "note": "In 1 of 6 places it took a host atom's site. Its record has doubts on 1 of 6 places.", "r²SCAN": 1.51, "PBEsol": 1.6, "RPBE": 1.43}, {"member": "amorphous Ru₈₀P₂₀", "note": "In 2 of 6 places it took a host atom's site. Its record has doubts on 3 of 6 places.", "PBEsol": 1.23, "RPBE": 1.04}, {"member": "amorphous TaB₂", "note": "In 2 of 6 places it took a host atom's site. Its record has doubts on 1 of 6 places.", "r²SCAN": 1.97, "PBEsol": 1.99, "RPBE": 1.81}, {"member": "amorphous TaC", "note": "Its record has doubts on 4 of 6 places.", "r²SCAN": 1.92, "PBEsol": 2.07, "RPBE": 1.82}, {"member": "amorphous TaN", "note": "Its record has doubts on 1 of 6 places.", "r²SCAN": 1.9, "PBEsol": 1.78}, {"member": "amorphous Ta₂N", "note": "In 1 of 6 places it took a host atom's site. Its record has doubts on 2 of 6 places.", "r²SCAN": 1.68, "PBEsol": 1.67, "RPBE": 1.56}, {"member": "amorphous Ta₃₆Si₁₄N₅₀", "note": "Its record has doubts on 4 of 6 places.", "r²SCAN": 1.38, "PBEsol": 1.3, "RPBE": 1.26}, {"member": "amorphous Ta₃₉Al₁₄N₄₇", "note": "In 1 of 6 places it took a host atom's site. Its record has doubts on 2 of 6 places.", "r²SCAN": 1.74, "PBEsol": 1.61, "RPBE": 1.52}, {"member": "amorphous Ta₄N", "note": "In 1 of 6 places it took a host atom's site.", "PBEsol": 2.54, "RPBE": 2.46}, {"member": "amorphous Ta₄N₅", "note": "Its record has doubts on 2 of 6 places.", "r²SCAN": 1.29, "PBEsol": 1.25, "RPBE": 1.18}, {"member": "amorphous Ta₄₀W₃₅Si₂₅", "note": "Its record has doubts on 3 of 6 places.", "r²SCAN": 1.24, "PBEsol": 1.23}, {"member": "amorphous Ta₅₀C₂₅N₂₅", "note": "Its record has doubts on 2 of 6 places.", "r²SCAN": 1.57, "PBEsol": 1.54, "RPBE": 1.43}, {"member": "amorphous Ta₅₀N₃₂O₁₈", "note": "In 2 of 6 places it took a host atom's site. Its record has doubts on 2 of 6 places.", "r²SCAN": 1.84, "PBEsol": 1.79, "RPBE": 1.73}, {"member": "amorphous Ta₅₀Si₂₀N₃₀", "note": "In 3 of 6 places it took a host atom's site. Its record has doubts on 1 of 6 places.", "r²SCAN": 1.33, "PBEsol": 1.3, "RPBE": 1.22}, {"member": "amorphous Ta₇₅Si₂₅", "r²SCAN": 1.11, "PBEsol": 1.08, "RPBE": 1.03}, {"member": "amorphous TiB₂", "note": "In 2 of 6 places it took a host atom's site. Its record has doubts on 3 of 6 places.", "r²SCAN": 1.79, "PBEsol": 1.79, "RPBE": 1.69}, {"member": "amorphous TiN", "r²SCAN": 1.68, "PBEsol": 1.73, "RPBE": 1.58}, {"member": "amorphous TiSi", "note": "In 1 of 6 places it took a host atom's site.", "r²SCAN": 1.54, "PBEsol": 1.57, "RPBE": 1.45}, {"member": "amorphous Ti₃₅Al₁₅N₅₀", "PBEsol": 1.09}, {"member": "amorphous Ti₃₅Si₂₂N₄₃"}, {"member": "amorphous Ti₃₇Al₂₇C₃₆", "note": "Its record has doubts on 1 of 6 places.", "r²SCAN": 0.75, "PBEsol": 0.78, "RPBE": 0.7}, {"member": "amorphous Ti₃₈B₂₅N₃₇", "note": "In 1 of 6 places it took a host atom's site.", "r²SCAN": 1.25, "PBEsol": 1.13, "RPBE": 1.2}, {"member": "amorphous Ti₄₂C₁₇N₄₁", "r²SCAN": 1.09, "RPBE": 0.98}, {"member": "amorphous Ti₄₂Si₈N₅₀", "r²SCAN": 0.94, "PBEsol": 0.94, "RPBE": 0.87}, {"member": "amorphous Ti₄₇N₃₃O₂₀", "note": "In 1 of 6 places it took a host atom's site. Its record has doubts on 2 of 6 places.", "r²SCAN": 1.21, "PBEsol": 1.21, "RPBE": 1.13}, {"member": "amorphous Ti₆₀Ni₄₀"}, {"member": "amorphous VN"}, {"member": "amorphous WN", "note": "In 1 of 6 places it took a host atom's site. Its record has doubts on 3 of 6 places.", "PBEsol": 1.39, "RPBE": 1.28}, {"member": "amorphous WSi₂", "note": "In 2 of 6 places it took a host atom's site. Its record has doubts on 2 of 6 places.", "r²SCAN": 1.22, "PBEsol": 1.27, "RPBE": 1.13}, {"member": "amorphous W₂C", "note": "In 1 of 6 places it took a host atom's site. Its record has doubts on 3 of 6 places.", "r²SCAN": 2.14, "PBEsol": 2.16, "RPBE": 2.05}, {"member": "amorphous W₂N", "note": "In 1 of 6 places it took a host atom's site. Its record has doubts on 3 of 6 places.", "r²SCAN": 1.6, "PBEsol": 1.58, "RPBE": 1.49}, {"member": "amorphous W₃₆Si₁₄N₅₀", "note": "Its record has doubts on 2 of 6 places.", "r²SCAN": 1.02, "PBEsol": 1.02, "RPBE": 1.0}, {"member": "amorphous W₃₉Si₂₃N₃₈", "note": "Its record has doubts on 3 of 6 places.", "r²SCAN": 1.52, "PBEsol": 1.5, "RPBE": 1.4}, {"member": "amorphous W₄N", "note": "In 2 of 6 places it took a host atom's site. Its record has doubts on 2 of 6 places.", "r²SCAN": 1.71, "PBEsol": 1.62, "RPBE": 1.58}, {"member": "amorphous W₅₀Si₂₀N₃₀", "note": "In 1 of 6 places it took a host atom's site.", "PBEsol": 1.56, "RPBE": 1.39}, {"member": "amorphous W₆₄B₂₀N₁₆", "note": "In 1 of 6 places it took a host atom's site.", "r²SCAN": 1.93, "PBEsol": 1.9, "RPBE": 1.81}, {"member": "amorphous ZrB₂", "note": "In 2 of 6 places it took a host atom's site. Its record has doubts on 1 of 6 places.", "r²SCAN": 1.98, "PBEsol": 2.06, "RPBE": 1.89}, {"member": "amorphous Zr₄₁Si₁₁N₄₈", "note": "In 1 of 6 places it took a host atom's site.", "r²SCAN": 1.15, "PBEsol": 1.16, "RPBE": 1.11}]}, {"quantity": "the mean energy at that hop's top, against the guest's element, in eV", "methods_and_checks": [{"for": ["amorphous Al₆₀Ti₄₀", "amorphous Co₅₀Ta₅₀", "amorphous Co₅₀Ti₅₀", "amorphous Co₅₀Zr₅₀", "amorphous Co₅₅W₄₅", "amorphous Cu₅₀Ta₅₀", "amorphous Cu₅₀Zr₅₀", "amorphous Ir₄₅Ta₅₅", "amorphous Ni₅₀Ta₅₀", "amorphous Ni₅₀Zr₅₀", "amorphous Ni₅₅W₄₅", "amorphous Ni₆₀Nb₄₀", "amorphous Ru₅₀Ta₅₀", "amorphous Ru₅₀Ti₅₀", "amorphous Ru₅₀Zr₅₀", "amorphous Ru₇₀Ta₃₀", "amorphous Ti₆₀Ni₄₀"], "about": "Plane-wave PAW DFT, on paths that a learned potential proposed, in cells of 100 to 120 atoms that learned potentials quenched. The other methods are single points on them, and PBEsol's and RPBE's are scaled to their own volumes. This missed its check. In 16 scored cases in glasses of metals alone, the main method's mean barrier was on average 48% from the measured activation energy of diffusion (Hahn et al., 1987; Dörner and Mehrer, 1991; Sharma et al., 1994; Faupel et al., 2003; Rigoni et al., 2024), and too low in all, where our mark was 20%. So these single hops' barriers and rates shouldn't be taken for those of long-range diffusion. Changes between guests in one glass were off by a mean of 0.18 eV, or 65% of their measured size, and 8 of the 8 over 0.3 eV had the right sign. Ag's mean barrier in CuZr was 32% over a doubtful measurement that we had set aside beforehand. No solution energy was checked. Sites differ, so in nitrides and carbides a case's mean solution energy has a standard error of about 0.24 eV (34% of its typical size), and its mean barrier one of 0.23 eV (18%). In other hosts those are 0.16 eV (26%) and 0.18 eV (16%)."}, {"for": ["amorphous Co₂₀Fe₆₀B₂₀", "amorphous Co₆₉W₁₄P₁₇", "amorphous Ni₈₀P₂₀", "amorphous Pd₈₀Si₂₀", "amorphous Ru₇₂B₂₈", "amorphous Ru₈₀P₂₀"], "about": "Plane-wave PAW DFT, on paths that a learned potential proposed, in cells of 100 to 120 atoms that learned potentials quenched. The other methods are single points on them, and PBEsol's and RPBE's are scaled to their own volumes. This missed its check. In 16 scored cases in Pd–Cu–Si and Fe–Ni–B glasses, the main method's mean barrier was on average 58% from the measured activation energy of diffusion (as tabulated by Faupel et al., Rev. Mod. Phys., 2003), and too low in all, where our mark was 25%. So these single hops' barriers and rates shouldn't be taken for those of long-range diffusion. Changes between guests in one glass were off by a mean of 0.84 eV, or 95% of their measured size, and 29 of the 45 over 0.3 eV had the right sign. No solution energy was checked. Sites differ, so in nitrides and carbides a case's mean solution energy has a standard error of about 0.24 eV (34% of its typical size), and its mean barrier one of 0.23 eV (18%). In other hosts those are 0.16 eV (26%) and 0.18 eV (16%)."}, {"for": ["amorphous Hf₄₁Si₁₁N₄₈", "amorphous MoN", "amorphous Mo₂C", "amorphous Mo₃₆Si₁₈N₄₆", "amorphous NbN", "amorphous Ru₃₇Ta₃₇N₂₆", "amorphous Ru₄₆W₂₈N₂₆", "amorphous TaB₂", "amorphous TaC", "amorphous TaN", "amorphous Ta₂N", "amorphous Ta₃₆Si₁₄N₅₀", "amorphous Ta₃₉Al₁₄N₄₇", "amorphous Ta₄N", "amorphous Ta₄N₅", "amorphous Ta₄₀W₃₅Si₂₅", "amorphous Ta₅₀C₂₅N₂₅", "amorphous Ta₅₀N₃₂O₁₈", "amorphous Ta₅₀Si₂₀N₃₀", "amorphous Ta₇₅Si₂₅", "amorphous TiB₂", "amorphous TiN", "amorphous TiSi", "amorphous Ti₃₅Al₁₅N₅₀", "amorphous Ti₃₅Si₂₂N₄₃", "amorphous Ti₃₇Al₂₇C₃₆", "amorphous Ti₃₈B₂₅N₃₇", "amorphous Ti₄₂C₁₇N₄₁", "amorphous Ti₄₂Si₈N₅₀", "amorphous Ti₄₇N₃₃O₂₀", "amorphous VN", "amorphous WN", "amorphous WSi₂", "amorphous W₂C", "amorphous W₂N", "amorphous W₃₆Si₁₄N₅₀", "amorphous W₃₉Si₂₃N₃₈", "amorphous W₄N", "amorphous W₅₀Si₂₀N₃₀", "amorphous W₆₄B₂₀N₁₆", "amorphous ZrB₂", "amorphous Zr₄₁Si₁₁N₄₈"], "about": "Plane-wave PAW DFT, on paths that a learned potential proposed, in cells of 100 to 120 atoms that learned potentials quenched. The other methods are single points on them, and PBEsol's and RPBE's are scaled to their own volumes. This missed its check. It rests on three loose measurements of Cu's activation energy, with a mark of 25% on average. The last probably includes the energy of solution, and our mean top over the element is 58% under it. We found no value that we could use for amorphous Ta–N, Ta–Si–N, Ti–Si–N, W–N or a carbide. In 32 scored cases in metallic glasses the same barrier was on average 53% off, and too low in all. So these single hops' barriers and rates shouldn't be taken for those of long-range diffusion. No solution energy was checked. Sites differ, so in nitrides and carbides a case's mean solution energy has a standard error of about 0.24 eV (34% of its typical size), and its mean barrier one of 0.23 eV (18%). In other hosts those are 0.16 eV (26%) and 0.18 eV (16%)."}]}]}